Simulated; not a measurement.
{"step": "SiH2OCH(CH3)2* → SiHOCH(CH3)2* + H*", "face": "C54-TiSi₂(111)", "about": "Part of a network of reactions for the thermal atomic layer deposition of TiSi2 on itself. The slab was cut from the crystal at rev-vdW-DF2's lattice (a = 4.805, b = 8.267, c = 8.541 Å), and is 6.9 Å thick, with its lowest 42% of atoms held and Si outermost. In rev-vdW-DF2 it had the lowest surface energy of 26 endings of 9 low-index faces that aren't polar, each in its smallest cell, at chemical potentials midway between those of the film's equilibria with its two neighbouring solids. In rev-vdW-DF2's tests of this slab with Cl, CO and an adatom, a finer k-mesh than the energies' moved an energy of adsorption by up to 0.01 eV (1.1%), a wider cell (where the site was the same) by 0.006 eV (0.5%), and more held layers by 0.04 eV (3.5%), where the percentages are of those energies' mean size. The film is taken to be this form of the crystal, though it may grow in another, or be amorphous.", "method": "Plane-wave PAW DFT in our DFT code. rev-vdW-DF2 made the structures and vibrations, from starts that learned potentials proposed, and r²SCAN+rVV10, optB88-vdW and RPBE are single points on those structures. optB88-vdW is close kin to rev-vdW-DF2, so their agreement shows little, and RPBE has no dispersion, so it binds large fragments too weakly. A star marks what is adsorbed. Each fragment is alone in its cell on a clean face, where a film that grows is crowded and rough. Energies are electronic, with no zero-point energy unless they say so. The slab is Ti24Si48, with its lowest 30 atoms held, in a cell of 1.36 nm² by 25 Å, with a dipole correction. Its k-mesh is 2×2 shifted for structures and 3×3 for energies, which are extrapolated from a Gaussian smearing of 0.2 eV. Each energy had a search for lower electronic states. rev-vdW-DF2's also tested for a magnet, and the other methods have spin only where it found one. Wavenumbers are with the slab held still, so by the reduced mass the stretch of a bond to one of its atoms is too low, by up to about half where that atom is much the lighter. Reactants and products are each at their lowest found, and apart, from runs that aren't among those timed here. Atoms count as bonded within 1.22 times the sum of their covalent radii plus 0.1 Å, and hollows of different stacking aren't told apart.", "search": "The learned potential PET-MAD began 18 scans and 40 guesses with the bonds half made, and refined the lowest, which it also tried at 24 other places. Another learned potential climbed from 32 copies of the lowest tops. DFT tried 4 of the lowest paths, and a lower one may exist. Moves between sites and conformers are taken to be faster than the step. One calculator jumped between all these structures, which is the likely cause of any warning on its trajectory's energy.", "known_errors": ["Against 15 barriers of small molecules on Ru, Rh, Ir and NiAl, derived from measurements (three are those of functionals that match molecular beams, one of them RPBE), the mean absolute error was 0.41 eV (46% of the mean size) in rev-vdW-DF2, 0.50 (55%) in r²SCAN+rVV10, 0.35 (39%) in optB88-vdW and 0.16 (18%) in RPBE. On average rev-vdW-DF2 put the 7 from the gas 0.56 eV (77%) too low, the 5 splittings on the surface 0.29 eV (31%) too low and the 3 recombinations 0.28 eV (22%) too high. In rev-vdW-DF2, 29 differences between them of over 0.2 eV (0.87 on average) were 58% off, and 86% had the right sign. So rev-vdW-DF2 missed our pass mark (0.2 eV and 25%, with differences under 50% off and 85% right in sign). RPBE met it. Trends between faces are barely tested. No measured case had a halogen, a precursor or a large ligand, or was on Mo or a silicide.", "A random 162 steps were searched again on PET-MAD alone, about three times as hard and from another seed. In rev-vdW-DF2 its top was over 0.1 eV lower (about 14% of a typical barrier) in 24, and that much higher in 11. Only 10 of the lower ones were converged saddles that lead to the products, and those were at most 0.5 eV lower.", "As a test of the program alone, VASP made r²SCAN+rVV10 single points on the same structures for 1099 steps of smaller fragments without spin. Its barriers differed from our DFT code's by a mean 0.004 eV (0.6% of their mean size), and by at most 0.03."], "outcome": "The top is a saddle that was converged on DFT's forces, with a negative curvature along its mode. DFT relaxations from its two sides gave the structures before and after it. Those could stop at 0.05 eV/Å, so either may be a shelf and no true minimum.", "top_above_the_reactants_eV": {"rev-vdW-DF2": 0.42, "r²SCAN+rVV10": 0.37, "optB88-vdW": 0.51, "RPBE": 0.44, "range": "0.14 eV, 32% of their mean size (0.14 eV without RPBE)"}, "reaction_energy_eV": {"rev-vdW-DF2": -0.06, "r²SCAN+rVV10": -0.11, "optB88-vdW": -0.01, "RPBE": -0.13, "range": "0.12 eV, of values near zero (0.10 eV without RPBE)", "signs": "too near zero to tell"}, "rates": {"about": "By transition-state theory, at kT/h over the highest in free energy of the top and the two sides, with no tunnelling, diffusion or count of equivalent paths. Where two fragments meet, a constant is per site, and is to be multiplied by both coverages. The adsorbate's atoms vibrate harmonically on a rigid slab, with imaginary modes and those under 50 cm⁻¹ raised to that, which understates the entropy of what is loosely bound.", "°C": [200, 300, 400], "forward": {"rev-vdW-DF2_zero_point_change_to_the_top_eV": -0.08, "rev-vdW-DF2_prefactor_over_the_top_at_300_°C_per_s": "7.5e+12", "log10_rate_constant_per_s": {"rev-vdW-DF2": [9.2, 9.8, 10.3], "r²SCAN+rVV10": [9.7, 10.3, 10.7], "optB88-vdW": [8.3, 9.1, 9.7], "RPBE": [8.9, 9.7, 10.2], "range": [1.4, 1.2, 1.0], "range_without_RPBE": [1.4, 1.2, 1.0]}}, "backward": {"rev-vdW-DF2_zero_point_change_to_the_top_eV": -0.05, "rev-vdW-DF2_prefactor_over_the_top_at_300_°C_per_s": "4.4e+12", "log10_rate_constant_per_s": {"rev-vdW-DF2": [7.9, 8.8, 9.4], "r²SCAN+rVV10": [7.9, 8.8, 9.4], "optB88-vdW": [7.6, 8.5, 9.1], "RPBE": [7.0, 8.0, 8.7], "range": [0.9, 0.8, 0.7], "range_without_RPBE": [0.3, 0.3, 0.3]}}}, "in_rev-vdW-DF2": {"apart": {"SiH2OCH(CH3)2*": "O to 1 Si; Si to 1 Si and 1 Ti", "SiHOCH(CH3)2*": "Si to 2 Si and 1 Ti", "H*": "H to 1 Si and 1 Ti"}, "along_the_path": {"before": {"eV_against_the_top_on_the_structures_mesh": -0.18, "parting_Si12–H13_Å": 1.58, "bonded": "Si to 1 Si and 1 Ti; H to 1 Ti"}, "top": {"eV_against_the_top_on_the_structures_mesh": 0.0, "parting_Si12–H13_Å": 1.91, "bonded": "Si to 2 Si and 1 Ti; H to 1 Ti"}, "after": {"eV_against_the_top_on_the_structures_mesh": -0.08, "parting_Si12–H13_Å": 2.65, "bonded": "Si to 2 Si and 1 Ti; H to 1 Si and 1 Ti"}}, "at_the_top": {"bonds_to_the_slab_Å": {"Si12–Si(s)": [2.45, 2.82], "Si12–Ti(s)": [2.55], "H13–Ti(s)": [1.84]}, "own_bonds_Å": {"C1–C5": 1.52, "C5–C7": 1.52, "C5–O11": 1.45, "O11–Si12": 1.65, "Si12–H14": 1.5}, "bader_charge_e": -0.29, "bader_charges_e": {"C1": 0.03, "C5": 0.48, "C7": 0.03, "O11": -1.33, "Si12": 1.54}, "work_function_eV": {"clean": 4.68, "with_it": 4.44}, "d_band_centre_of_the_bonded_atoms_when_clean_eV": 1.13, "largest_move_of_a_slab_atom_Å": 0.11, "wavenumbers_cm-1": "434i 38 53 82 87 103 185 219 227 274 312 350 426 452 488 660 697 827 865 903 917 1000 1091 1123 1156 1312 1327 1349 1366 1418 1422 1429 1437 1451 2090 2853 2939 2943 3004 3013 3017 3020", "structure_Å": "C1 0.00 0.00 3.48; H2 -0.58 0.79 2.98; H3 -0.64 -0.89 3.55; H4 0.25 0.34 4.49; C5 1.27 -0.32 2.71; H6 1.02 -0.68 1.69; C7 2.12 -1.38 3.39; H8 2.41 -1.05 4.40; H9 3.04 -1.58 2.81; H10 1.56 -2.33 3.47; O11 2.07 0.88 2.60; Si12 2.33 1.82 1.27; H13 0.48 1.62 0.81; H14 3.38 2.71 1.84; Ti(s) 1.00 2.10 -0.89; Si(s) 2.94 0.51 -0.71; Si(s) 2.15 4.33 0.01"}}, "run_times": ["a search for a fragment's poses with the learned potential PET-MAD (86 atoms): 547 s on 16 vCPUs (AMD EPYC).", "a search for a step's saddles with the learned potential PET-MAD (86 atoms): 1,361 s on 16 vCPUs (Intel Xeon).", "rev-vdW-DF2 search for a saddle and its ends in our DFT code, with the learned potential PET-MAD choosing the steps, 2 runs (86 atoms): 335 to 549 s each on 16 vCPUs (AMD EPYC, Intel Xeon).", "rev-vdW-DF2 relaxation of a slab in our DFT code (72 atoms): 25 s on 16 vCPUs (AMD EPYC).", "rev-vdW-DF2 single point on a slab in our DFT code, with a search for lower electronic states, 3 runs (72 to 86 atoms): 14 to 272 s each on 16 vCPUs (AMD EPYC).", "r²SCAN+rVV10 single point on a slab in our DFT code, with a search for lower electronic states, 2 runs (72 to 86 atoms): 85 to 136 s each on 16 vCPUs (AMD EPYC).", "optB88-vdW single point on a slab in our DFT code, with a search for lower electronic states, 2 runs (72 to 86 atoms): 27 to 234 s each on 16 vCPUs (AMD EPYC, Intel Xeon).", "RPBE single point on a slab in our DFT code, with a search for lower electronic states, 2 runs (72 to 86 atoms): 19 to 29 s each on 16 vCPUs (AMD EPYC).", "searches for saddles and their ends with a learned potential, and not DFT (86 atoms): 9 s on one shared H100.", "rev-vdW-DF2 force constants of an adsorbate by finite differences in our DFT code, 3 runs (86 atoms): 331 to 539 s each on 16 vCPUs (AMD EPYC)."]}